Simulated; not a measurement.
{"subject": "Diffusion of one B adatom on Ag(110)", "series": ["Adatoms on Ag(110), in which the adatom changes", "B adatoms on metals' fcc (110) faces, in which the substrate's metal changes"], "substrate": "The cell has Ag₈₄ and one adatom, in 11.53 × 12.23 Å at 90°, and is 24.1 Å high. It was cut from the fcc crystal (a = 4.077 Å in r²SCAN+rVV10), with close-packed rows along x, and its lowest 36 atoms are held. The clean slab was relaxed in each semilocal method, also from one random shake, which found nothing lower by over 0.02 eV. No other reconstruction was tried, whatever the real face does.", "method": {"r²SCAN+rVV10": "Plane-wave PAW in the DFT code, with a cutoff of 450 eV (the middle of a smooth one), 3 × 3 k-points centred on Γ, Gaussian smearing of 0.15 eV extrapolated to zero, and a dipole correction. Sites and saddles were run without spin, unless a test of each found a lower magnetic state. Each site and saddle is converged to 0.03 eV/Å on DFT's own forces, and each saddle's DFT curvature along its path is negative or nearly zero, unless a doubt says otherwise. Forces had an SCF tolerance of 1e-6 eV an atom, which is looser than the default. Each energy had the default, and the program's search for lower electronic states.", "PBEsol": "Converged in the same way at its own lattice constant (-0.6%), with a cutoff of 420 eV. Its points began at r²SCAN+rVV10's, and it had no search of its own for other sites or paths.", "RPBE": "Converged in the same way at its own lattice constant (+3.3%), with a cutoff of 420 eV. Its points began at r²SCAN+rVV10's, and it had no search of its own for other sites or paths.", "search": "The learned potential PET-MAD-S v1.6.0, corrected to this case's 23 r²SCAN+rVV10 points, proposed the structures. From 7 unlike places it found 2 sites and traced 3 paths between sites. Exchange with the surface's atoms isn't covered. Every energy here is DFT's, but which sites a saddle joins, and the stability of each point in other directions, rest on that corrected potential.", "left_out": "The energies have no zero-point or thermal part, and no spin–orbit coupling. The cell is neutral, and the surface has no defects but those named."}, "known_errors": ["Against 87 measured barriers on flat faces, mostly of metals, r²SCAN+rVV10's median error is 26% (0.08 eV), more often too high than too low, which misses our mark of 20%. Between cases that share an adatom or a substrate and differ by over 0.1 eV, it has the right order in 169 of 186 pairs, with a mean error of 47% of the mean difference. The measurements have errors too, and those of different laboratories sometimes differ severalfold. On the 67 that all three have, the median errors are 25% in r²SCAN+rVV10, 26% in PBEsol and 19% in RPBE.", "Against 26 measured adsorption energies of metal atoms, nearly all on metals, r²SCAN+rVV10's median error is 26% (0.53 eV; always guessing the measured median gives 15%), and it binds too strongly in 21. That misses our mark of 10%.", "A harder search from other starts, begun on another potential, was made for 24 random cases of this sort. It changed none of 31 barriers by over 0.03 eV, and 2 more had a value in only one of the searches. Rearranged structures are only met by chance, and it met one over 0.1 eV below the usual search's lowest in 1 of those cases. In one its lowest site was 1.6 eV (20%) higher.", "In 15 random cases on flat metals, two more layers with a finer k-mesh and more vacuum changed barriers by a mean of 0.01 eV (2% of their mean size) and at most 0.03 eV, and adsorption energies by a mean of 0.04 eV (1% or less of their mean size) and at most 0.14 eV. In 1 case the larger cell gave no barrier. In one more the two cells' lowest sites were unlike structures, 2.8 eV apart.", "In 11 random cases on flat metals, a wider cell changed barriers by a mean of 0.01 eV (3% of their mean size) and at most 0.07 eV, and adsorption energies by a mean of 0.04 eV (1% of their mean size) and at most 0.11 eV. In one more the two cells' lowest sites were unlike structures, 1.1 eV apart."], "meanings": "An adsorption energy is from the clean slab and the free atom, and is negative where the atom binds. A barrier for hopping is the highest saddle on the lowest route that was found from the adatom's lowest site to a copy of it, less that site's energy. A structure counts as rearranged, and not as a site, if an atom of the slab has left its place, or if the adatom lies over 2 Å below where it would touch the slab from above (by covalent radii).", "doubts": ["Some of these results are doubtful; see the notes after them."], "energies_eV": {"barrier for hopping, in the easiest direction": {"r²SCAN+rVV10": 0.142, "PBEsol": 0.163, "RPBE": 0.169}, "adsorption energy": {"r²SCAN+rVV10": -3.829, "PBEsol": -4.392, "RPBE": -3.373}, "adsorption energy in the rearranged structure": {"r²SCAN+rVV10": -4.023}}, "not_found": ["r²SCAN+rVV10 has no barrier for hopping in any other direction, as it didn't converge on a saddle at the top of the path."], "agreement_between_methods": ["The barrier for hopping spans 0.027 eV among these 3 methods, or 17% of their mean size.", "The adsorption energy spans 1.019 eV among these 3 methods, or 26% of their mean size.", "They agree on the sign of each energy that more than one of them gives."], "routes_in_r²SCAN+rVV10": {"barrier for hopping, in the easiest direction": "The route runs along the close-packed rows. On the corrected potential the route has 2 moves, of 1.5 and 1.5 Å, and advances by (-2.9, 0.0) Å."}, "sites_and_saddles_in_r²SCAN+rVV10": {"lowest site": {"place": "a hollow of the trough", "nearest_neighbours_A": "1 Ag at 2.19, 4 Ag at 2.31", "height_over_the_clean_slab's_outermost_atom_A": 0.55, "most_displaced_atom_of_the_slab": "Ag, by 0.33 Å", "adatom's_Bader_charge_e": -0.12, "adatom's_Hirshfeld_moment_muB": 0.0, "change_in_the_work_function_eV": 0.17, "atoms_around_the_adatom_A": "B 0.00 0.00 0.00; Ag 0.00 0.00 -2.19; Ag 1.41 -1.78 -0.45; Ag -1.41 -1.78 -0.45; Ag 1.41 1.78 -0.45; Ag -1.41 1.78 -0.45; Ag 2.94 0.00 -1.97; Ag -2.94 0.00 -1.97"}, "saddle of the hop in the easiest direction": {"energy_over_the_lowest_site_eV": 0.142, "place": "0.7 Å from a long bridge, in the trough", "nearest_neighbours_A": "1 Ag at 2.15, 2 Ag at 2.18", "height_over_the_clean_slab's_outermost_atom_A": 0.43, "most_displaced_atom_of_the_slab": "Ag, by 0.26 Å", "adatom's_Bader_charge_e": -0.06, "adatom's_Hirshfeld_moment_muB": 0.0, "change_in_the_work_function_eV": 0.13, "adatom's_rough_share_of_the_motion_along_the_path": 0.71, "atoms_around_the_adatom_A": "B 0.00 0.00 0.00; Ag -0.78 0.01 -2.00; Ag 0.75 -2.02 -0.33; Ag 0.75 2.02 -0.33; Ag 2.16 0.00 -1.73; Ag -2.08 -1.88 -0.39; Ag -2.09 1.89 -0.40; Ag 0.73 -2.06 -3.25; Ag 0.73 2.07 -3.25; Ag -3.65 0.01 -1.81; Ag 3.63 -2.05 -0.41; Ag 3.63 2.06 -0.41"}, "other site 1": {"energy_over_the_lowest_site_eV": 0.018, "place": "a long bridge, in the trough", "nearest_neighbours_A": "2 Ag at 2.13, 2 Ag at 2.21", "height_over_the_clean_slab's_outermost_atom_A": 0.28, "most_displaced_atom_of_the_slab": "Ag, by 0.11 Å", "adatom's_Bader_charge_e": 0.0, "adatom's_Hirshfeld_moment_muB": 0.0, "change_in_the_work_function_eV": 0.07, "atoms_around_the_adatom_A": "B 0.00 0.00 0.00; Ag 0.00 -2.12 -0.20; Ag 0.00 2.12 -0.20; Ag -1.50 0.00 -1.62; Ag 1.50 0.00 -1.62; Ag -2.89 2.06 -0.27; Ag -2.89 -2.06 -0.27; Ag 2.89 2.06 -0.27; Ag 2.89 -2.06 -0.27; Ag 0.00 -2.05 -3.09; Ag 0.00 2.04 -3.10"}, "rearranged structure": {"energy_over_the_lowest_site_eV": -0.194, "place": "beneath the surface", "nearest_neighbours_A": "2 Ag at 2.13, 2 Ag at 2.16, 2 Ag at 2.23", "height_over_the_clean_slab's_outermost_atom_A": -1.18, "most_displaced_atom_of_the_slab": "Ag, by 0.27 Å", "adatom's_Bader_charge_e": 0.0, "adatom's_Hirshfeld_moment_muB": 0.0, "change_in_the_work_function_eV": -0.05, "atoms_around_the_adatom_A": "B 0.00 0.00 0.00; Ag 1.65 0.00 1.35; Ag -1.65 0.00 1.36; Ag 0.00 2.16 -0.08; Ag 0.00 -2.16 -0.08; Ag -1.48 0.00 -1.67; Ag 1.48 0.00 -1.67; Ag -2.90 2.06 -0.12; Ag 2.90 2.06 -0.12; Ag -2.90 -2.06 -0.12; Ag 2.90 -2.06 -0.12; Ag 0.00 2.05 -3.06; Ag 0.00 -2.06 -3.06"}}, "clean_surface": {"work_function_eV": {"r²SCAN+rVV10": 4.19, "PBEsol": 4.29, "RPBE": 3.98}, "top_layer's_d_band_centre_from_the_Fermi_level_eV": {"r²SCAN+rVV10": {"Ag": -4.32}}}, "free_atom": {"moment_muB": {"r²SCAN+rVV10": 1.0, "PBEsol": 1.0, "RPBE": 1.0}}, "notes_on_the_results": {"doubts": ["The search met a structure in which the atom has gone beneath the surface, or displaced or reacted with its atoms, and which is 0.19 eV lower in r²SCAN+rVV10. So any barriers are those of a metastable adatom, and the barrier to that structure, which wasn't calculated, may be lower.", "In r²SCAN+rVV10 a path between sites that is lower than the hop leads down into a rearranged structure, on the corrected potential. It wasn't counted as a hop, so the atom may well sink or react before it hops, and no rates are given."]}, "run_times": ["r²SCAN+rVV10 relaxation of a bulk metal in the DFT code (1 atoms): 8 s on 8 vCPUs (AMD EPYC).", "r²SCAN+rVV10 relaxation of a clean slab (84 atoms): 518 s on 16 vCPUs (AMD EPYC).", "search for sites and paths on the learned potential PET-MAD-S v1.6.0 (85 atoms): 286 s on 8 vCPUs (AMD EPYC).", "r²SCAN+rVV10 single points that steer the search in the DFT code, 4 runs (85 atoms): 12 to 19 s each on one H100.", "search for sites and paths on the learned potential PET-MAD-S v1.6.0, corrected to the DFT points so far, 4 runs (85 atoms): 366 to 748 s each on 8 vCPUs (AMD EPYC, Intel Xeon).", "r²SCAN+rVV10 points that settle a minimum, and its search for lower states, in the DFT code, 3 runs (85 atoms): 42 to 49 s each on one H100.", "r²SCAN+rVV10 points that settle a saddle, and its search for lower states, in the DFT code, 3 runs (85 atoms): 38 to 64 s each on one H100.", "r²SCAN+rVV10 single point of a clean slab, with the search for lower states, in the DFT code (84 atoms): 584 s on 16 vCPUs (AMD EPYC).", "r²SCAN+rVV10 states of a free atom in the DFT code (1 atoms): 117 s on 8 vCPUs (AMD EPYC).", "r²SCAN+rVV10 single points for the adatom's vibrations in the DFT code, 2 runs (85 atoms): 27 to 31 s each on one H100.", "PBEsol relaxation of a bulk metal in the DFT code (1 atoms): 8 s on 8 vCPUs (AMD EPYC).", "PBEsol relaxation of a clean slab, 2 runs (84 atoms): 24 to 316 s each on 16 vCPUs (AMD EPYC).", "PBEsol single point of a clean slab, with the search for lower states, in the DFT code (84 atoms): 492 s on 16 vCPUs (AMD EPYC).", "PBEsol states of a free atom in the DFT code (1 atoms): 43 s on 8 vCPUs (AMD EPYC).", "PBEsol points that settle a minimum, and its search for lower states, in the DFT code, 2 runs (85 atoms): 34 to 37 s each on one H100.", "PBEsol points that settle a saddle, and its search for lower states, in the DFT code (85 atoms): 33 s on one H100.", "RPBE relaxation of a bulk metal in the DFT code (1 atoms): 8 s on 8 vCPUs (AMD EPYC).", "RPBE relaxation of a clean slab, 2 runs (84 atoms): 24 to 328 s each on 16 vCPUs (AMD EPYC).", "RPBE single point of a clean slab, with the search for lower states, in the DFT code (84 atoms): 362 s on 16 vCPUs (AMD EPYC).", "RPBE states of a free atom in the DFT code (1 atoms): 189 s on 8 vCPUs (Intel Xeon).", "RPBE points that settle a minimum, and its search for lower states, in the DFT code, 2 runs (85 atoms): 27 to 38 s each on one H100.", "RPBE points that settle a saddle, and its search for lower states, in the DFT code (85 atoms): 34 s on one H100."]}